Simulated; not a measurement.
{"formula": "Sc4IrAg", "space_group": "F-43m", "property": "Mössbauer parameters", "of": {"nucleus": "193Ir"}, "method": {"name": "r²SCAN", "program": "dft", "known_error": "These runs use's own PAW data, which differ from the ground state's."}, "notes": ["Spin–orbit coupling is left out, which can move the gradients at and beside Ir. In our tests it moved some heavy elements' by next to nothing, and Bi's in Bi₂Se₃ by over half."], "values": {"sites": {"Ir": {"isomer_shift_mm_per_s": 2.85, "quadrupole_splitting_mm_per_s": 3.67, "Vzz_1e21_V_per_m2": 23.8, "asymmetry": 0, "Vzz_axis": "along ⟨111⟩"}}}, "structure": {"cell": {"a": 12.586}, "sites": [["Sc", "16e", 0.1075, 0.1075, 0.1075], ["Sc", "24f", 0.313, 0, 0], ["Sc", "24g", 0.5627, 0.25, 0.25], ["Ir", "16e", 0.8948, 0.8948, 0.8948], ["Ag", "16e", 0.3329, 0.3329, 0.3329]], "relaxed_in": "r²SCAN", "starting_structure": "a calculated one from the Alexandria database"}, "ground_state": {"method": "r²SCAN", "program": "dft", "energy_above_hull_meV_per_atom": 27, "magnetic_order": "none"}, "notes_on_the_results": {"notes": ["The parameters are for atoms at rest. Velocities are for the γ ray of 73 keV. The splitting has the sign of eQVzz, for the ground level's tabulated quadrupole moment Q of +751 mb (Stone, IAEA, INDC(NDS)-0833, 2021).", "By Löwdin's projections in the DFT code, Ir's d orbitals hold 8.21 electrons, and dxy + dx²−y² − (dxz + dyz)/2 − dz² is +0.01, with z along the axis of Vzz. These counts move charge from anions to cations, so they compare only between sites with like neighbours, and to about 0.03 electron. A positive imbalance makes Vzz more positive, but uneven p orbitals, which aren't counted, often outweigh it.", "The isomer shift is against Ir metal, from the density at the nucleus by a straight line that is fitted to the measured shifts of 7 sites. So few sites make the known error itself unsure, and five of them are complex ions, which we calculated in salts of our own choice."]}, "run_times": {"this_property": ["r²SCAN single point with electric field gradients (24 atoms, 7×7×7 k-mesh): 67 s on 4 vCPUs (Intel Xeon).", "r²SCAN single point with electric field gradients on a coarser k-mesh as a check (24 atoms, 6×6×6 k-mesh): 68 s on 4 vCPUs (Intel Xeon).", "r²SCAN single point (24 atoms, 6×6×6 k-mesh): 37 s on 16 vCPUs (Intel Xeon).", "Together these used 19 vCPU-minutes."]}}